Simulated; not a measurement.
{"formula": "VFe4Pd", "space_group": "F-43m", "property": "Bader charges", "method": {"name": "r²SCAN, with Bader's analysis of the density", "program": "our DFT code", "known_error": "In our tests on over 100 crystals, our DFT code's and VASP's mean charges of an element differed by 0.01 e in the median, and by about 0.3 e at most, in perchlorates, where our DFT code's match a calculation with all the electrons."}, "notes": ["A Bader charge is not an oxidation state: in a salt it's usually smaller, and in an alloy it also counts how the atoms share the space.", "Our own script averages the atoms' charges, and gives any maximum of the density on a bond between two like atoms of a non-metal or metalloid to those atoms.", "Electrons between the atoms, as in an electride, count as an atom's unless the density has a maximum there.", "The remaining notes are on the crystal's structure and ground state.", "r²SCAN puts the magnetic metals Cr, Fe and Co too low in energy beside many of their compounds, so one that has been made can seem unstable, most of all where that element is among its competing phases.", "r²SCAN can give a metal moments that are too large, or that the real one lacks, and can choose the wrong order."], "structure": {"cell": {"a": 6.768}, "sites": [["V", "4a", 0, 0, 0], ["Fe", "16e", 0.6258, 0.6258, 0.6258], ["Pd", "4c", 0.25, 0.25, 0.25]], "relaxed_in": "r²SCAN", "starting_structure": "a calculated one from the Alexandria database"}, "values": {"mean_charges_e": {"V": 1.03, "Fe": -0.07, "Pd": -0.74}, "mean_basin_volumes_Å3": {"V": 11.2, "Fe": 12.1, "Pd": 17.9}}, "ground_state": {"method": "r²SCAN", "program": "our DFT code", "energy_above_hull_meV_per_atom": 90, "magnetic_order": "ferrimagnetic"}, "run_times": {"this_property": ["Our DFT code, r²SCAN single point with Bader charges (6 atoms, 11×11×11 k-mesh, spin-polarised): 44 s on 4 vCPUs (Intel Xeon)."]}}